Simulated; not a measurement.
{"material": "BiSc₀.₅Y₀.₅O₃/La₀.₅Bi₀.₅Sc₀.₅Y₀.₅O₃ on BiSc₀.₅Y₀.₅O₃(001)", "family": "junctions of perovskite oxides", "design": {"substrate": "BiSc0.5Y0.5O3", "face": "001", "first": "BiSc0.5Y0.5O3", "second": "La0.5Bi0.5Sc0.5Y0.5O3"}, "junction": "BiSc₀.₅Y₀.₅O₃/La₀.₅Bi₀.₅Sc₀.₅Y₀.₅O₃ on BiSc₀.₅Y₀.₅O₃(001)", "structure": "perovskite", "substrate": "BiSc₀.₅Y₀.₅O₃", "face": "(001)", "method": {"program": "dft", "version": "0.2.0 for most permittivities and relaxations of superlattices", "settings": "PAW at 520 eV. Each layer is relaxed in r²SCAN as a strained bulk crystal. Its band edges are those of a dielectric-dependent hybrid, which is PBE0 with its share of exact exchange set once to the inverse of the layer's electronic permittivity in r²SCAN. r²SCAN adds the shifts from a finer k-mesh and from spin–orbit coupling. The potentials at the atoms of an r²SCAN superlattice line up the two layers, whose middles are held while the interfaces relax, and the barriers are the mean of its two interfaces'."}, "check_against_measurements": {"summary": "The barrier for holes was compared with five measured junctions (Schafranek et al., 2011; Treske et al., 2015; Baniecki et al., 2017; Kim et al., 2019; Hoffmann et al., 2026), which are too few for a verdict. Two of the five are photoemission values that their authors think 0.3 and 0.4 eV too small, and two more junctions were left out since laboratories disagree. Its mean error was 0.58 eV in a value, more than the measured values' mean size of 0.34 eV, and 0.43 eV in a change between two junctions, which beats predicting no change (0.73 eV) only through one of the five. Two barriers calculated as 1.1 eV were measured as 0.16 and 0.30 eV, and one calculated as −0.54 eV as 0.15 eV. HSE06, which hadn't been chosen beforehand, did better on the same five, with 0.37 eV in a value and 0.16 eV in a change. The barrier for electrons did worse than predicting no change, with a mean error of 1.2 eV on six junctions, whose values were derived from valence offsets and gaps, or from tunnelling fits that their authors call underestimates (Kim et al., 2017 and 2019; Cho et al., 2021). Alloys and the gaps are unchecked.", "properties": {"barrier for holes": {"bar": "missed, with too few cases, an error in a change of 0.43 eV, against a bar of 0.35 and 0.73 for predicting no change, and an error in a value of 0.58 eV, against a bar of 0.17", "least_change_taken_as_resolved": "0.75 eV"}}, "failed": {"barrier for electrons": "an error in a change of 0.83 eV, against a bar of 0.13 and 0.27 for predicting no change"}}, "warnings": "An alloy is one small ordered cell, the interfaces are undoped, and the atoms don't vibrate. Whether a layer could be grown, or would relax its strain, separate or take another structure, is untested. Each bulk layer keeps a centre of inversion, so a ferroelectric is calculated unpolarised. The superlattice's free planes can polarise. In five junctions with a titanate, barring their moves in the plane changed the r²SCAN line-up by up to 0.05 eV. Relaxed in the DFT code's r²SCAN, eleven alloys' lattice constants lay from 0.1% below to 0.8% above the interpolated ones, so an alloy's strains can be out by that much. Two B cations in equal amounts are in rock-salt order, whose gap may be far from a random alloy's. The layers share an AO plane at one interface and a BO₂ plane at the other, and the barriers are the mean of the two. Those planes leave no charge even where the cations' valences differ, so any electron gas is left out.", "definitions": "The barrier for electrons is the second layer's conduction edge less the first's, and that for holes is the first's valence edge less the second's. Of the four methods, the last is the result, and the only one that the check against measurements speaks of. The substrate only sets the lattice in the plane. Strain is positive under tension, against a lattice that in an alloy is interpolated linearly between calculated ones.", "barriers_from_the_first_layer_into_the_second_eV": {"r²SCAN": {"electrons": 0.279, "holes": 0.046}, "HSE06": {"electrons": 0.357, "holes": 0.078}, "dielectric-dependent hybrid": {"electrons": 0.417, "holes": 0.163}, "that hybrid with spin–orbit coupling": {"electrons": 0.277, "holes": 0.14}}, "calculated_alignment": "straddling (type I)", "layers": [{"material": "BiSc₀.₅Y₀.₅O₃", "is_an_ordered_model_of_an_alloy": true, "strains_along_the_cell_vectors_in_the_plane_percent": [0.0, 0.0], "principal_strains_in_the_plane_percent": [0.0, 0.0], "strain_along_the_growth_percent": -0.38, "mean_bonds_A": {"Sc–O": 2.134, "Y–O": 2.272}, "mean_B_O_B_angles_degrees": {"in the plane": 139.2, "across the plane": 137.1}, "electronic_permittivity_r2scan": 5.64, "share_of_exact_exchange": 0.177, "orbitals_of_the_edges_r2scan": {"valence": {"O 2p": 0.802, "Bi 6s": 0.183, "Bi 6p": 0.01}, "conduction": {"O 2s": 0.138, "O 2p": 0.131, "Sc 4s": 0.006, "Sc 3d": 0.095, "Y 5s": 0.021, "Y 4d": 0.083, "Bi 6p": 0.519}}, "gap_eV": {"r²SCAN": 3.223, "HSE06": 3.839, "dielectric-dependent hybrid": 4.038, "that hybrid with spin–orbit coupling": 3.568}, "structure_before_relaxing_A": {"symbols": ["O", "O", "O", "O", "O", "O", "O", "O", "O", "O", "O", "O", "Sc", "Y", "Y", "Sc", "Bi", "Bi", "Bi", "Bi"], "cell": [[5.834, 0.0, 0.0], [0.0, 5.834, 0.0], [0.0, 0.0, 8.251]], "positions": [[1.31265, 1.60435, -0.206263], [4.22965, 1.31265, 0.206263], [1.60435, 4.52135, -0.206263], [4.52135, 4.22965, 0.206263], [0.291717, 0.0, 2.06275], [2.625283, 2.917, 2.06275], [1.31265, 1.60435, 4.331763], [4.22965, 1.31265, 3.919237], [1.60435, 4.52135, 4.331763], [4.52135, 4.22965, 3.919237], [-0.291717, 0.0, 6.18825], [3.208717, 2.917, 6.18825], [0.0, 0.0, 0.0], [2.917, 2.917, 0.0], [0.0, 0.0, 4.1255], [2.917, 2.917, 4.1255], [2.917, 0.0, 2.06275], [0.0, 2.917, 2.06275], [2.917, 0.0, 6.18825], [0.0, 2.917, 6.18825]]}, "structure_after_relaxing_A": {"symbols": ["O", "O", "O", "O", "O", "O", "O", "O", "O", "O", "O", "O", "Sc", "Y", "Y", "Sc", "Bi", "Bi", "Bi", "Bi"], "cell": [[5.834, 0.0, 0.0], [0.0, 5.834, 0.0], [-0.033837, 0.0, 8.219768]], "positions": [[0.927037, 1.817798, 7.746344], [4.040227, 1.049609, 0.554238], [1.759936, 4.784391, 7.665529], [4.873126, 4.016202, 0.473424], [0.768851, 0.219454, 1.986678], [2.13123, 3.136454, 2.123206], [1.106308, 1.867391, 4.664122], [3.860955, 1.099202, 3.63646], [1.939208, 4.734798, 4.583308], [4.693854, 3.966609, 3.555646], [5.031312, -0.219454, 6.23309], [3.668933, 2.697546, 6.096562], [0.0, -0.0, -0.0], [2.917, 2.917, 0.0], [-0.016919, -0.0, 4.109884], [2.900081, 2.917, 4.109884], [2.956698, -0.199389, 2.086645], [-0.056616, 2.717611, 2.023239], [2.843465, 0.199389, 6.133123], [0.022779, 3.116389, 6.196529]]}}, {"material": "La₀.₅Bi₀.₅Sc₀.₅Y₀.₅O₃", "is_an_ordered_model_of_an_alloy": true, "strains_along_the_cell_vectors_in_the_plane_percent": [-0.27, -0.27], "principal_strains_in_the_plane_percent": [-0.27, -0.27], "strain_along_the_growth_percent": 0.46, "mean_bonds_A": {"Sc–O": 2.127, "Y–O": 2.258}, "mean_B_O_B_angles_degrees": {"in the plane": 141.4, "across the plane": 141.0}, "electronic_permittivity_r2scan": 5.04, "share_of_exact_exchange": 0.199, "orbitals_of_the_edges_r2scan": {"valence": {"O 2p": 0.825, "La 4f": 0.01, "Bi 6s": 0.151, "Bi 6p": 0.005}, "conduction": {"O 2s": 0.058, "O 2p": 0.163, "Sc 3d": 0.114, "Y 5s": 0.006, "Y 4d": 0.108, "La 5d": 0.017, "La 4f": 0.026, "Bi 6s": 0.008, "Bi 6p": 0.492}}, "gap_eV": {"r²SCAN": 3.548, "HSE06": 4.274, "dielectric-dependent hybrid": 4.617, "that hybrid with spin–orbit coupling": 3.985}, "structure_before_relaxing_A": {"symbols": ["O", "O", "O", "O", "O", "O", "O", "O", "O", "O", "O", "O", "Sc", "Y", "Y", "Sc", "La", "Bi", "La", "Bi"], "cell": [[5.834, 0.0, 0.0], [0.0, 5.834, 0.0], [0.0, 0.0, 8.287608]], "positions": [[1.31265, 1.60435, -0.207169], [4.22965, 1.31265, 0.207169], [1.60435, 4.52135, -0.207169], [4.52135, 4.22965, 0.207169], [0.29173, 0.0, 2.071902], [2.62527, 2.917, 2.071902], [1.31265, 1.60435, 4.350973], [4.22965, 1.31265, 3.936635], [1.60435, 4.52135, 4.350973], [4.52135, 4.22965, 3.936635], [-0.29173, 0.0, 6.215706], [3.20873, 2.917, 6.215706], [0.0, 0.0, 0.0], [2.917, 2.917, 0.0], [0.0, 0.0, 4.143804], [2.917, 2.917, 4.143804], [2.917, 0.0, 2.071902], [0.0, 2.917, 2.071902], [2.917, 0.0, 6.215706], [0.0, 2.917, 6.215706]]}, "structure_after_relaxing_A": {"symbols": ["O", "O", "O", "O", "O", "O", "O", "O", "O", "O", "O", "O", "Sc", "Y", "Y", "Sc", "La", "Bi", "La", "Bi"], "cell": [[5.834, 0.0, 0.0], [0.0, 5.834, 0.0], [0.00422, 0.065409, 8.312044]], "positions": [[1.055422, 1.83628, 7.744054], [4.037711, 1.042884, 0.410437], [1.800509, 4.856525, 7.901607], [4.782798, 4.063129, 0.567989], [0.648546, 0.237161, 2.006461], [2.163961, 3.162397, 2.140978], [1.188956, 1.864952, 4.763888], [3.91874, 1.155275, 3.752027], [1.91948, 4.744133, 4.560016], [4.649264, 4.034457, 3.548156], [5.189674, -0.171752, 6.305583], [3.674259, 2.737012, 6.171066], [0.0, 0.0, -0.0], [2.917, 2.917, -0.0], [0.00211, 0.032704, 4.156022], [2.91911, 2.949704, 4.156022], [2.946598, -0.231758, 2.086886], [-0.074573, 2.764859, 2.068875], [2.891623, 0.297166, 6.225157], [0.078793, 3.13455, 6.243169]]}}], "superlattice": {"thicknesses_A": {"BiSc₀.₅Y₀.₅O₃": 22.6, "La₀.₅Bi₀.₅Sc₀.₅Y₀.₅O₃": 27.0}, "atoms_held": [1, 3, 6, 8, 11, 14, 17, 20, 23, 26, 29, 31, 34, 36, 39, 42, 45, 48, 51, 53, 56, 59, 63, 66, 70, 73, 76, 79, 82, 85, 89, 92, 95, 98, 102, 105, 108, 111, 115, 118], "structure_before_relaxing_A": {"symbols": ["O", "O", "O", "O", "O", "O", "O", "O", "O", "O", "O", "O", "O", "O", "O", "O", "O", "O", "O", "O", "O", "O", "O", "O", "O", "O", "O", "O", "O", "O", "O", "O", "O", "Sc", "Sc", "Sc", "Y", "Y", "Y", "Y", "Y", "Sc", "Sc", "Sc", "Bi", "Bi", "Bi", "Bi", "Bi", "Bi", "Bi", "Bi", "Bi", "Bi", "Bi", "O", "O", "O", "O", "O", "O", "O", "O", "O", "O", "O", "O", "O", "O", "O", "O", "O", "O", "O", "O", "O", "O", "O", "O", "O", "O", "O", "O", "O", "O", "O", "O", "O", "O", "O", "O", "O", "O", "O", "Sc", "Sc", "Sc", "Y", "Y", "Y", "Y", "Y", "Y", "Y", "Sc", "Sc", "Sc", "La", "La", "La", "Bi", "Bi", "Bi", "La", "La", "La", "La", "Bi", "Bi", "Bi"], "cell": [[5.834, 0.0, 0.0], [0.0, 5.834, 0.0], [-0.079337, 0.212579, 49.618505]], "positions": [[0.881537, 2.030377, 49.145081], [0.927037, 1.817798, 7.746344], [0.8932, 1.817798, 15.966112], [4.00639, 1.049609, 8.774006], [3.972553, 1.049609, 16.993774], [1.714436, 4.99697, 49.064266], [1.759936, 4.784391, 7.665529], [1.726099, 4.784391, 15.885297], [4.839289, 4.016202, 8.693192], [4.805452, 4.016202, 16.91296], [0.768851, 0.219454, 1.986678], [0.735014, 0.219454, 10.206446], [0.701177, 0.219454, 18.426214], [2.13123, 3.136454, 2.123206], [2.097393, 3.136454, 10.342974], [2.063556, 3.136454, 18.562742], [1.106308, 1.867391, 4.664122], [1.072471, 1.867391, 12.88389], [1.038634, 1.867391, 21.103658], [3.860955, 1.099202, 3.63646], [3.827118, 1.099202, 11.856228], [3.793281, 1.099202, 20.075996], [1.939208, 4.734798, 4.583308], [1.905371, 4.734798, 12.803076], [1.871534, 4.734798, 21.022844], [4.693854, 3.966609, 3.555646], [4.660017, 3.966609, 11.775414], [4.62618, 3.966609, 19.995182], [5.031312, 5.614546, 6.23309], [4.997475, 5.614546, 14.452858], [3.668933, 2.697546, 6.096562], [3.635096, 2.697546, 14.31633], [3.601259, 2.697546, 22.536098], [0.0, -0.0, 0.0], [5.800163, 5.834, 8.219768], [5.766326, 5.834, 16.439536], [2.883163, 2.917, 8.219768], [2.849326, 2.917, 16.439536], [5.817081, 5.834, 4.109884], [5.783244, 5.834, 12.329652], [5.749407, 5.834, 20.54942], [2.900081, 2.917, 4.109884], [2.866244, 2.917, 12.329652], [2.832407, 2.917, 20.54942], [2.956698, 5.634611, 2.086645], [2.922861, 5.634611, 10.306413], [2.889024, 5.634611, 18.526181], [5.777384, 2.717611, 2.023239], [5.743547, 2.717611, 10.243007], [5.70971, 2.717611, 18.462775], [2.843465, 0.199389, 6.133123], [2.809628, 0.199389, 14.352891], [0.022779, 3.116389, 6.196529], [-0.011058, 3.116389, 14.416297], [5.789105, 3.116389, 22.636065], [0.959205, 1.787223, 24.114383], [0.963425, 1.852632, 32.426427], [0.967645, 1.918041, 40.738471], [3.945714, 1.059236, 25.09281], [3.949934, 1.124645, 33.404854], [3.954154, 1.190054, 41.716898], [4.037711, 1.042884, 0.410437], [1.704292, 4.807468, 24.271936], [1.708512, 4.872877, 32.58398], [1.712732, 4.938286, 40.896024], [4.690801, 4.079481, 25.250362], [4.695021, 4.14489, 33.562406], [4.699241, 4.210299, 41.87445], [4.782798, 4.063129, 0.567989], [0.556549, 0.253513, 26.688834], [0.560769, 0.318922, 35.000878], [0.564989, 0.384331, 43.312922], [2.071964, 3.178749, 26.823351], [2.076184, 3.244158, 35.135395], [2.080404, 3.309567, 43.447439], [1.096959, 1.881304, 29.446261], [1.101179, 1.946713, 37.758305], [1.105399, 2.012122, 46.070349], [3.826743, 1.171627, 28.4344], [3.830963, 1.237036, 36.746444], [3.835183, 1.302445, 45.058488], [1.827483, 4.760485, 29.242389], [1.831703, 4.825894, 37.554433], [1.835923, 4.891303, 45.866477], [4.557267, 4.050809, 28.230529], [4.561487, 4.116218, 36.542573], [4.565707, 4.181627, 44.854617], [5.093457, 5.613191, 22.675912], [5.097677, 5.6786, 30.987956], [5.101897, 5.744009, 39.3], [5.106117, 5.809418, 47.612044], [3.582262, 2.753364, 30.853439], [3.586482, 2.818773, 39.165483], [3.590702, 2.884182, 47.477527], [5.742003, 5.850352, 24.682373], [5.746223, 5.915761, 32.994417], [5.750443, 5.98117, 41.306461], [2.825003, 2.933352, 24.682373], [2.829223, 2.998761, 32.994417], [2.833443, 3.06417, 41.306461], [2.917, 2.917, 0.0], [5.744113, 5.883056, 28.838395], [5.748333, 5.948465, 37.150439], [5.752553, 6.013874, 45.462483], [2.827113, 2.966056, 28.838395], [2.831333, 3.031465, 37.150439], [2.835553, 3.096874, 45.462483], [2.854601, 5.618594, 26.769259], [2.858821, 5.684003, 35.081303], [2.863041, 5.749412, 43.393347], [5.66743, 2.781211, 26.751248], [5.67165, 2.84662, 35.063292], [5.67587, 2.912029, 43.375336], [2.795406, 0.248109, 22.595486], [2.799626, 0.313518, 30.90753], [2.803846, 0.378927, 39.219574], [2.808066, 0.444336, 47.531618], [-0.013204, 3.150902, 30.925542], [-0.008984, 3.216311, 39.237586], [-0.004764, 3.28172, 47.54963]]}, "structure_after_relaxing_A": {"symbols": ["O", "O", "O", "O", "O", "O", "O", "O", "O", "O", "O", "O", "O", "O", "O", "O", "O", "O", "O", "O", "O", "O", "O", "O", "O", "O", "O", "O", "O", "O", "O", "O", "O", "Sc", "Sc", "Sc", "Y", "Y", "Y", "Y", "Y", "Sc", "Sc", "Sc", "Bi", "Bi", "Bi", "Bi", "Bi", "Bi", "Bi", "Bi", "Bi", "Bi", "Bi", "O", "O", "O", "O", "O", "O", "O", "O", "O", "O", "O", "O", "O", "O", "O", "O", "O", "O", "O", "O", "O", "O", "O", "O", "O", "O", "O", "O", "O", "O", "O", "O", "O", "O", "O", "O", "O", "O", "O", "Sc", "Sc", "Sc", "Y", "Y", "Y", "Y", "Y", "Y", "Y", "Sc", "Sc", "Sc", "La", "La", "La", "Bi", "Bi", "Bi", "La", "La", "La", "La", "Bi", "Bi", "Bi"], "cell": [[5.834, 0.0, 0.0], [0.0, 5.834, 0.0], [-0.079337, 0.212579, 49.618505]], "positions": [[0.992105, 1.959498, 49.056899], [0.927037, 1.817798, 7.746344], [0.891814, 1.814927, 15.963904], [4.00639, 1.049609, 8.774006], [3.977469, 1.047674, 17.00652], [1.664414, 4.940158, 49.091521], [1.759936, 4.784391, 7.665529], [1.725139, 4.779283, 15.87698], [4.839289, 4.016202, 8.693192], [4.817493, 4.003472, 16.903071], [0.774929, 0.24499, 1.985137], [0.735014, 0.219454, 10.206446], [0.70731, 0.227945, 18.414666], [2.131826, 3.13407, 2.139821], [2.097393, 3.136454, 10.342974], [2.059159, 3.102724, 18.54525], [1.11037, 1.871157, 4.658347], [1.072471, 1.867391, 12.88389], [1.09123, 1.806207, 21.148459], [3.872555, 1.113228, 3.600099], [3.827118, 1.099202, 11.856228], [3.763536, 1.0608, 20.118219], [1.940039, 4.735591, 4.593978], [1.905371, 4.734798, 12.803076], [1.799072, 4.667795, 21.007126], [4.725994, 3.953277, 3.575259], [4.660017, 3.966609, 11.775414], [4.623635, 3.931434, 20.008586], [5.02981, 5.615567, 6.2303], [4.997475, 5.614546, 14.452858], [3.672481, 2.697941, 6.096754], [3.635096, 2.697546, 14.31633], [3.576734, 2.672077, 22.540325], [0.015588, -0.032033, -0.044709], [5.800163, 5.834, 8.219768], [5.768953, 5.827625, 16.436297], [2.883163, 2.917, 8.219768], [2.850403, 2.915676, 16.43705], [5.819301, 5.837414, 4.105643], [5.783244, 5.834, 12.329652], [5.753596, 5.796298, 20.551877], [2.908448, 2.920044, 4.115237], [2.866244, 2.917, 12.329652], [2.815311, 2.933077, 20.532634], [2.945752, 5.658559, 2.052629], [2.922861, 5.634611, 10.306413], [2.882251, 5.639743, 18.541411], [5.793927, 2.720189, 2.051283], [5.743547, 2.717611, 10.243007], [5.708188, 2.696037, 18.445749], [2.8396, 0.194969, 6.140775], [2.809628, 0.199389, 14.352891], [0.025138, 3.119618, 6.193092], [-0.011058, 3.116389, 14.416297], [5.815395, 3.077405, 22.606056], [0.970872, 1.784091, 24.118482], [0.963425, 1.852632, 32.426427], [0.968708, 1.919801, 40.736334], [3.948568, 1.064754, 25.099619], [3.949934, 1.124645, 33.404854], [3.951558, 1.189506, 41.713202], [3.985536, 0.994932, 0.452767], [1.7121, 4.816876, 24.302771], [1.708512, 4.872877, 32.58398], [1.71278, 4.940023, 40.896822], [4.688851, 4.086338, 25.256175], [4.695021, 4.14489, 33.562406], [4.702606, 4.210889, 41.872978], [4.893481, 3.988239, 0.473412], [0.553618, 0.257504, 26.696956], [0.560769, 0.318922, 35.000878], [0.561063, 0.391938, 43.311433], [2.072405, 3.178335, 26.828941], [2.076184, 3.244158, 35.135395], [2.084026, 3.312813, 43.448105], [1.09768, 1.882943, 29.45027], [1.101179, 1.946713, 37.758305], [1.12388, 2.014654, 46.079573], [3.828429, 1.174811, 28.438155], [3.830963, 1.237036, 36.746444], [3.835726, 1.314804, 45.059524], [1.828421, 4.763126, 29.243529], [1.831703, 4.825894, 37.554433], [1.835661, 4.906105, 45.84461], [4.558095, 4.052224, 28.235994], [4.561487, 4.116218, 36.542573], [4.563718, 4.19771, 44.851234], [5.098092, 5.638147, 22.679467], [5.096809, 5.679341, 30.989881], [5.101897, 5.744009, 39.3], [5.099077, 5.846205, 47.613021], [3.581757, 2.755325, 30.855164], [3.586482, 2.818773, 39.165483], [3.591712, 2.886159, 47.496237], [5.744694, 5.853575, 24.693668], [5.746223, 5.915761, 32.994417], [5.749017, 5.984308, 41.305831], [2.825645, 2.938053, 24.691146], [2.829223, 2.998761, 32.994417], [2.834734, 3.065572, 41.307531], [2.93097, 2.950574, 0.018641], [5.743859, 5.885549, 28.843855], [5.748333, 5.948465, 37.150439], [5.750929, 6.026281, 45.457972], [2.827825, 2.967757, 28.843039], [2.831333, 3.031465, 37.150439], [2.84157, 3.109544, 45.468811], [2.852341, 5.6196, 26.775734], [2.858821, 5.684003, 35.081303], [2.859521, 5.754713, 43.394144], [5.666781, 2.784405, 26.755891], [5.67165, 2.84662, 35.063292], [5.679092, 2.923025, 43.379774], [2.791062, 0.261034, 22.633603], [2.799729, 0.314971, 30.910428], [2.803846, 0.378927, 39.219574], [2.793916, 0.471682, 47.500883], [-0.013523, 3.153076, 30.928498], [-0.008984, 3.216311, 39.237586], [0.014865, 3.293938, 47.584733]]}}, "run_times": ["r²SCAN relaxation of a strained layer in the DFT code, 4 runs (20 atoms): 96 to 162 s each on 16 vCPUs (Intel Xeon).", "r²SCAN bands and permittivity of a strained layer in the DFT code, 2 runs (20 atoms): 121 to 216 s each on 16 vCPUs (Intel Xeon).", "r²SCAN, HSE06, dielectric-dependent hybrid and spin–orbit levels of a strained layer in the DFT code, 2 runs (20 atoms): 194 to 369 s each on 16 vCPUs (Intel Xeon).", "r²SCAN relaxation of the superlattice (120 atoms): 689 s on 16 vCPUs (Intel Xeon)."]}